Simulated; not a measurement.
{"formula": "In2Te2Se", "space_group": "Cc", "property": "electric field gradients and quadrupole couplings", "method": {"name": "r²SCAN+rVV10", "program": "dft", "known_error": "In our tests on 74 crystals, 83 quadrupole couplings of various elements lay typically 10% from the measured ones, and within 25% four times in five, though small ones can be far off."}, "notes": ["The gradients are for atoms at rest. Vzz is the tensor's principal value of largest size. A coupling is the size of eQVzz/h, for the isotope's tabulated quadrupole moment Q (Stone, IAEA, INDC(NDS)-0833, 2021). A site's number counts its element's sites in the structure's order.", "Spin–orbit coupling is left out, which can move the gradients at and beside In and Te. In our tests it moved some heavy elements' by next to nothing, and Bi's in Bi₂Se₃ by over half.", "The remaining notes are on the crystal's structure and ground state.", "The gap in r²SCAN+rVV10 is typically 20 to 30% too narrow, by our tests.", "With spin–orbit coupling a gap in r²SCAN+rVV10 is usually too narrow, so it needn't be nearer the real one than the gap without."], "values": {"sites": {"In1": {"Vzz_1e21_V_per_m2": -9.1, "asymmetry": 0.17, "Vzz_axis": "towards a neighbouring Se", "isotope": "115In", "quadrupole_coupling_size_MHz": 170, "highest_NQR_line_MHz": 28.3}, "In2": {"Vzz_1e21_V_per_m2": -7.26, "asymmetry": 0.49, "Vzz_axis": "towards a neighbouring Se", "isotope": "115In", "quadrupole_coupling_size_MHz": 136, "highest_NQR_line_MHz": 22.2}, "Te1": {"Vzz_1e21_V_per_m2": -19.1, "asymmetry": 0.15}, "Te2": {"Vzz_1e21_V_per_m2": -18.7, "asymmetry": 0.13}, "Se": {"Vzz_1e21_V_per_m2": -33.2, "asymmetry": 0.3}}}, "structure": {"cell": {"a": 7.439, "b": 12.844, "c": 7.532, "beta": 109.35}, "sites": [["In", "4a", 0, 0.0892, 0], ["In", "4a", 0.046, 0.2574, 0.5088], ["Te", "4a", 0.1492, 0.2769, 0.903], ["Te", "4a", 0.1943, 0.076, 0.3936], ["Se", "4a", 0.1397, 0.4187, 0.3634]], "relaxed_in": "r²SCAN+rVV10", "starting_structure": "a calculated one, made by putting other elements into a structure from the Materials Project or the Crystallography Open Database and relaxing it with the learned potential PET-OMat"}, "ground_state": {"method": "r²SCAN+rVV10", "program": "dft", "energy_above_hull_meV_per_atom": 7, "magnetic_order": "none"}, "notes_on_the_results": {"notes": ["By Löwdin's projections, In1's p orbital along the axis of Vzz holds 0.58 electrons, and the two across it 0.56 each on average; In2's p orbital along the axis of Vzz holds 0.57 electrons, and the two across it 0.57 each on average. These counts move charge from anions to cations, so they compare only between sites with like neighbours, and to about 0.03 electron. So small an imbalance says little about the gradient."]}, "run_times": {"this_property": ["r²SCAN+rVV10 single point with electric field gradients (10 atoms, 5×5×5 k-mesh): 14 s on 16 vCPUs (Intel Xeon).", "r²SCAN+rVV10 single point (10 atoms, 5×5×5 k-mesh): 17 s on 16 vCPUs (AMD EPYC).", "Together these used 8.3 vCPU-minutes."]}}